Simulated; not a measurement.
{"formula": "LaBO3", "space_group": "P2_1/m", "property": "surface energy and band edges", "of": {"face": "(1 1 -1)", "termination": "O, with O at 0.37 Å and O at 0.50 Å beneath it as cut"}, "method": {"name": "r²SCAN on a slab, with HSE06 for the band edges that are marked so", "program": "dft", "known_error": "In our tests on ten faces, ionisation energies were on average 0.4 eV off in HSE06 and 0.8 in r²SCAN, and up to 1.1 and 1.7 too low (MgO), and seven faces' affinities 0.3 and 0.4 eV off on average, and up to 0.9 and 1.2; the surface energy is untested."}, "notes": ["The band edges are the crystal's own, and leave out the face's states in the gap.", "The cut breaks 14.5 La–O (2.47 to 2.77 Å) bonds per nm², for the two new faces together.", "The slab is bare and stoichiometric. A learned potential (PET-OMat) chose its cut and starting positions, from which r²SCAN relaxed it, with its middle held. A reconstruction may have been missed.", "The remaining notes are on the crystal's structure and ground state.", "A real form can lie above another if it is made at high pressure or temperature. DFT can also misrank two forms, as r²SCAN puts rutile above anatase, and hcp Co above bcc.", "The gap in r²SCAN is typically 20 to 30% too narrow, by our tests."], "values": {"surface_energy_J_per_m2": 0.64, "ionisation_energy_eV": 6.28, "electron_affinity_eV": 1.54, "ionisation_energy_hse06_eV": 7.05, "electron_affinity_hse06_eV": 0.79, "gap_at_face_eV": 4.54, "filled_surface_states_above_valence_top_eV": 0.21, "tensile_surface_stress_averaged_over_directions_N_per_m": 1.4, "outer_atoms_move_out_from_slab_middle_A": {"O": -0.08}}, "structure": {"cell": {"a": 4.187, "b": 5.09, "c": 6.339, "beta": 107.86}, "sites": [["La", "2e", 0.1199, 0.25, 0.2756], ["B", "2e", 0.4973, 0.25, 0.753], ["O", "2e", 0.8263, 0.25, 0.8837], ["O", "4f", 0.3421, 0.0173, 0.6721]], "relaxed_in": "r²SCAN", "starting_structure": "a measured one from the Crystallography Open Database", "slab": {"atoms": 60, "thickness_A": 18.6, "surface_cell": {"a": 6.44, "b": 6.59, "gamma": 77.2}}}, "ground_state": {"method": "r²SCAN", "program": "dft", "energy_above_hull_meV_per_atom": 16, "magnetic_order": "none"}, "notes_on_the_results": {"notes": ["The remaining notes are on the crystal's structure and ground state.", "The crystal lies 16 meV per atom above another structure of this formula, a measured one (COD 2208746) in space group Pnma."]}, "run_times": {"this_property": ["The learned potential PET-OMat, first guess at the structure, which DFT may not use (10 atoms): 8 s on 4 vCPUs (Intel Xeon).", "The learned potential PET-OMat, screening and relaxations of candidate slabs, 3 runs (at most 128 atoms): from 95 s (1 face) to 6.9 min (13 faces) on 16 vCPUs, summing to 10 min.", "r²SCAN relaxation in a fixed cell, 6 runs (cell with vacuum): from 65 s (30 atoms, 16 k-points, 6 steps) to 2.9 min (60 atoms, 9 k-points, 5 steps) on 16 vCPUs, summing to 11 min.", "r²SCAN single point, 8 runs: from 7 s (10 atoms, 80 k-points) to 40 s (30 atoms, 16 k-points, cell with vacuum) on 4 vCPUs, summing to 2.4 min.", "r²SCAN single point, 4 runs (cell with vacuum): from 11 s (40 atoms, 20 k-points) to 55 s (60 atoms, 16 k-points) on 16 vCPUs, summing to 2.1 min.", "r²SCAN single point with band energies, 3 runs (cell with vacuum): from 52 s (40 atoms, 20 k-points, bands at 33 k-points) to 1.8 min (60 atoms, 16 k-points, bands at 20 k-points) on 16 vCPUs, summing to 3.7 min.", "r²SCAN single point with band energies, 2 runs (10 atoms, bands at 1 k-point): 5 s (40 k-points) and 6 s (60 k-points) on 4 vCPUs (Intel Xeon).", "HSE06 single point with band energies (10 atoms, 40 k-points, bands at 3 k-points): 34 s on 16 vCPUs (Intel Xeon).", "HSE06 single point, 3 runs (cell with vacuum): from 2.9 min (30 atoms, 9 k-points) to 7.2 min (40 atoms, 4 k-points) on 16 vCPUs (AMD EPYC), summing to 16 min.", "Together these used 12 vCPU-hours.", "These runs were for 3 cuts of its faces together."]}}